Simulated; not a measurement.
{"formula": "C22H12MnO8", "space_group": "P-1", "property": "altermagnetism and spin splitting", "method": {"name": "r²SCAN+rVV10", "program": "dft", "known_error": "Its classing of a given order agreed with a second analysis for all 137 antiferromagnets in our tests, so it is as sure as the calculated order and structure."}, "notes": ["The remaining notes are on the crystal's structure and ground state.", "Without a U, the gap in r²SCAN+rVV10 of a compound with moments on an open d shell can be several times too narrow.", "r²SCAN+rVV10 can choose the wrong magnetic order, or give one to a crystal that really has none."], "caution": "The crystal's structure or ground state is in some doubt; see the notes after the results.", "values": {"is_altermagnet": false, "largest_spin_moment_within_a_sphere_μB": 4.21}, "structure": {"cell": {"a": 4.599, "b": 9.6, "c": 9.86, "alpha": 76.11, "beta": 80.51, "gamma": 79.32}, "sites": [["Mn", "1a", 0, 0, 0], ["H", "2i", 0.0697, 0.8255, 0.7488], ["H", "2i", 0.1698, 0.6371, 0.3081], ["H", "2i", 0.2987, 0.5943, 0.8848], ["H", "2i", 0.319, 0.2012, 0.6223], ["H", "2i", 0.4038, 0.4039, 0.4457], ["H", "2i", 0.4856, 0.2357, 1.0117], ["C", "2i", 0.0105, 0.7254, 0.7373], ["C", "2i", 0.0749, 0.4643, 0.7983], ["C", "2i", 0.1183, 0.5347, 0.2975], ["C", "2i", 0.1432, 0.5952, 0.813], ["C", "2i", 0.1985, 0.3259, 0.8856], ["C", "2i", 0.1925, 0.2718, 0.355], ["C", "2i", 0.2475, 0.4042, 0.3744], ["C", "2i", 0.3493, 0.1328, 0.4278], ["C", "2i", 0.4042, 0.1144, 0.5667], ["C", "2i", 0.4269, 0.0273, 0.2086], ["C", "2i", 0.4496, 0.0151, 0.3614], ["O", "2i", 0.1009, 0.2119, 0.8951], ["O", "2i", 0.2387, 0.9661, 0.1776], ["O", "2i", 0.3882, 0.9015, 0.8801], ["O", "2i", 0.4171, 0.3337, 0.9519]], "relaxed_in": "r²SCAN+rVV10", "starting_structure": "a measured one from the Crystallography Open Database"}, "ground_state": {"method": "r²SCAN+rVV10", "program": "dft", "energy_above_hull_meV_per_atom": 188, "magnetic_order": "antiferromagnetic"}, "notes_on_the_results": {"notes": ["In the calculated order, spins are opposed in all of the Mn–Mn pairs at 4.60 Å. The real crystal's pattern can be another.", "It isn't an altermagnet, since a translation takes one spin's atoms to the other's, which makes the two spins' bands the same at every k-point. None of the orders that were searched is one.", "The remaining notes are on the crystal's structure and ground state.", "Its volume ends 9% smaller than in the measured structure from which it began."]}}